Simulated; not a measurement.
{"formula": "Bi3TiO7", "space_group": "C222_1", "property": "electronic permittivity and Born charges", "method": {"name": "HSE06 perturbation theory, with the ions held, on the structure from r²SCAN", "program": "dft", "known_error": "In our tests of HSE06 on 15 magnetic insulators, beside four in which it gave no value or didn't finish, the electronic permittivity was typically 6% from the measured one, and no crystal's mean error was much over 10%, except in two compounds of Eu, whose values were 20 and 51% too high."}, "notes": ["HSE06, or a U, can also open a gap in a crystal that is really a metal, and an insulator's response then doesn't apply to it.", "The remaining notes are on the crystal's structure and ground state.", "Without a U, r²SCAN can turn an insulating oxide or halide with moments into a metal.", "r²SCAN can give a metal moments that are too large, or that the real one lacks, and can choose the wrong order."], "caution": "Some of these results are doubtful; see the notes after them.", "structure": {"cell": {"a": 7.759, "b": 10.573, "c": 7.514}, "sites": [["Bi", "4a", 0.0512, 0, 0], ["Bi", "8c", 0.2344, 0.2649, 0.7602], ["Ti", "4a", 0.5126, 0, 0], ["O", "4b", 0, 0.1411, 0.25], ["O", "4b", 0, 0.5575, 0.25], ["O", "4b", 0, 0.8559, 0.25], ["O", "8c", 0.17, 0.3685, 0.0464], ["O", "8c", 0.2055, 0.3813, 0.4634]], "relaxed_in": "r²SCAN", "starting_structure": "a calculated one from the Alexandria database"}, "values": {"electronic_permittivity": null, "refractive_index": null, "principal_refractive_indices": null, "birefringence": null, "reflectance_below_the_gap": null, "electronic_polarisability_Å3_per_formula_unit": null, "electronic_permittivity_tensor": null, "born_charges_e": null}, "ground_state": {"method": "r²SCAN", "program": "dft", "energy_above_hull_meV_per_atom": 68, "magnetic_order": "ferromagnetic", "kind_of_order_is_decided_in_this_method": false}, "notes_on_the_results": {"notes": ["No permittivity is given. In HSE06 this magnet came out with no gap, or almost none. Its states weren't searched in that functional, so that needn't be the lowest.", "The crystal has no gap in r²SCAN, and a separate run found one of 0.08 eV in HSE06. Spin–orbit coupling, which is left out, may narrow or close this gap. In our tests on 266 insulators with bismuth, it took 0.45 eV off the gap in the median, and up to 1.7.", "The remaining notes are on the crystal's structure and ground state.", "The magnetic order is undecided, since the lowest states are too close to rank with confidence.", "The ground state's Fermi level lies about 0.4 eV below a gap of about 2.1 eV, with 2 holes between them for every 22 atoms."]}, "run_times": {"this_property": ["HSE06 single point (22 atoms, 36 k-points, spin-polarised): 76 s on 16 vCPUs (AMD EPYC)."]}}